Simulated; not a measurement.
{"title": "The residual resistivity of Al3Zr (D023) with vacancies on sites of Al, 5.8 for each 100 of all its sites, which is 8% of its Al sites", "composition, at.%": {"Zr": 26.5, "Al": 73.5}, "the perfect crystal": "Al3Zr (D023), I4/mmm (139)", "series": ["The residual resistivity of Al3Zr (D023) with vacancies on sites of Al", "The residual resistivity of Al3Zr (D023) with defects, about 6 for each 100 of all the crystal's sites", "The residual resistivity of aluminides with vacancies on sites of Al, about 6 for each 100 of all the crystal's sites"], "method": "The Kubo–Greenwood formula, summed by our own script on the levels and velocities of plane-wave PAW DFT in VASP 6.6.1, in r²SCAN, PBEsol and LDA, all on structures that PBEsol relaxed at 400 eV on 2×2×2 k-points. Each method has one self-consistent run on each cell, on 8 other inequivalent k-points, at 400 eV, with a Gaussian smearing of 0.1 eV and the PBE PAW datasets Al and Zr_sv. The runs have no spin, and no moments were tried. A periodic cell conducts perfectly by itself, so each one's conductivity, as a mean over directions, was summed with an added scattering rate η of 0.1 to 0.5 eV (a Lorentzian's half width), and fitted to 1/(ρ + aη) + cη. The result is the cells' mean ρ, and the extrapolation is our own. The atoms are at rest, so it leaves out phonons, as well as grain boundaries, surfaces, spin–orbit coupling and localisation beyond the cell.", "structures found by": "Three supercells of different shapes each had 52 Zr and 156 Al sites. In each, 12 random Al atoms were taken out. Each cell was shaken and relaxed on the learned potential PET-MAD, and PBEsol then relaxed its atoms and its cell. The disorder is frozen in, and wasn't annealed. We didn't calculate whether the crystal would hold so much, or would hold it in this form, so a real film may instead have other defects, clusters or a second phase.", "our tests": "We compared about 680 of our results with about 3 defects for each 100 sites, in PBEsol, with the dilute limit by another method and program, which they needn't match exactly. In hosts with ample carriers, about 530 defects with no spin gave a median of 0.99 times that limit, with four fifths between 0.78 and 1.22 times, and all between 0.3 and 2.5. Another 70 weak scatterers, whose limit is under 5 µΩ·cm, gave 0.8 to 2.3 times, and 34 that were run with spin 0.2 to 1.9. In semimetals and other hosts with few carriers, 46 gave 0.1 to 3.3 times. That leaves out the cases that we call unresolved and ten whose guests lay in another place, and no larger amount was compared. The functionals share these errors, so their spread is no bound on them.", "lab check": "This method narrowly passed its lab check on crystals. r²SCAN (or PBEsol, for three with moments) was off by a factor of 1.32 on average, where our limit for passing is 1.35, against the measured residual resistivities of 21 crystals with 2 to 26% of vacancies or solutes. It gave 0.6 to 1.3 times the measured value, but 3.5 times for one nitride whose perfect crystal is unstable. It put in the right order all ten pairs that differ only in amount, and whose measured values differ by over 20%. None had interstitials or exchanged atoms, and none was of NiAl, TiN, Ru, Mo, Rh or Ir.", "results": {"r²SCAN": {"the residual resistivity, in µΩ·cm": 126, "the same from each cell alone, µΩ·cm": [133, 131, 114], "the same from η of 0.2 to 0.6 eV, µΩ·cm": 133, "the same for the perfect crystal, which should give zero, µΩ·cm": 1.9, "states at the Fermi level, per eV and atom": 0.34, "the perfect crystal's states there": 0.24}, "PBEsol": {"the residual resistivity, in µΩ·cm": 123, "the same from each cell alone, µΩ·cm": [128, 128, 112], "the same from η of 0.2 to 0.6 eV, µΩ·cm": 130, "the same for the perfect crystal, which should give zero, µΩ·cm": 2.5, "states at the Fermi level, per eV and atom": 0.38, "the perfect crystal's states there": 0.26}, "LDA": {"the residual resistivity, in µΩ·cm": 123, "the same from each cell alone, µΩ·cm": [128, 128, 112], "the same from η of 0.2 to 0.6 eV, µΩ·cm": 130, "the same for the perfect crystal, which should give zero, µΩ·cm": 2.5, "states at the Fermi level, per eV and atom": 0.38, "the perfect crystal's states there": 0.26}}, "the methods' range, as % of their mean": 2, "the resistivity over the number of defects for each 100 of all the sites, µΩ·cm": {"r²SCAN": 22, "PBEsol": 21, "LDA": 21}, "each element's rough share of the states at the Fermi level within the atoms' spheres, in r²SCAN, %": {"Zr": 77, "Al": 23}, "the relaxed cells, in PBEsol": {"density, g/cm³": 4.08, "the perfect crystal's density, g/cm³": 4.19, "swelling over the perfect crystal with as many sites, % by volume (unsure by 0.5 points or more)": -1.0, "the largest principal strain of any cell against the perfect crystal, at equal volumes, % (unsure by up to 2 points)": 0.9, "rms move of the atoms from their sites, Å": 0.06, "shortest and typical distance from an atom of the first element to the nearest of the second, Å": {"Zr–Zr": [3.77, 3.96], "Zr–Al": [2.77, 2.8], "Al–Al": [2.7, 2.81]}}, "the first cell": {"vectors, Å": [[-7.966, -11.935, 0.003], [11.958, -7.963, -0.003], [-0.005, -0.001, 17.03]], "atoms, Å": [["Al", 1.95, -15.92, 0.02], ["Al", -0.05, -13.97, 0.03], ["Al", 2.0, -15.93, 4.28], ["Al", 0.02, -13.92, 4.33], ["Al", -0.02, -15.92, 10.66], ["Al", 4.0, -17.88, 8.55], ["Al", 1.97, -15.91, 8.49], ["Al", 3.92, -17.92, 12.77], ["Al", 1.98, -15.92, 12.79], ["Al", 1.96, -17.92, 14.91], ["Al", 1.97, -17.92, 2.13], ["Al", 5.97, -15.93, 16.97], ["Al", 4.01, -13.89, 17.01], ["Al", 5.98, -15.92, 4.26], ["Al", 3.98, -13.93, 4.26], ["Al", 3.96, -15.91, 6.38], ["Al", 4.01, -15.91, 10.78], ["Al", -1.98, -11.92, 0.01], ["Al", -4.0, -9.94, 16.98], ["Al", -1.98, -11.94, 4.29], ["Al", -3.99, -9.96, 4.26], ["Al", -3.95, -11.98, 6.4], ["Al", -3.99, -11.97, 10.72], ["Al", -0.01, -13.94, 8.48], ["Al", -1.97, -11.98, 8.49], ["Al", 0.0, -13.95, 12.79], ["Al", -1.98, -11.96, 12.79], ["Al", -1.99, -13.96, 14.9], ["Al", -1.98, -13.95, 2.21], ["Al", 2.02, -11.9, 0.01], ["Al", -0.02, -9.94, 0.01], ["Al", 2.0, -11.93, 4.27], ["Al", 0.0, -9.96, 4.28], ["Al", 0.0, -11.95, 10.68], ["Al", 3.97, -13.94, 8.53], ["Al", 1.97, -11.94, 8.5], ["Al", 3.94, -13.92, 12.78], ["Al", 2.0, -11.94, 12.79], ["Al", 1.98, -13.93, 14.92], ["Al", 1.98, -13.93, 2.16], ["Al", 5.97, -11.79, 17.02], ["Al", 5.98, -11.95, 4.25], ["Al", 4.0, -9.94, 4.24], ["Al", 3.96, -11.94, 6.38], ["Al", 3.98, -11.94, 10.66], ["Al", 7.97, -13.9, 8.55], ["Al", 5.98, -11.94, 8.54], ["Al", 5.95, -11.91, 12.78], ["Al", 5.96, -13.93, 14.77], ["Al", 5.98, -13.92, 2.11], ["Al", -2.03, -3.94, 17.01], ["Al", -2.0, -3.97, 4.25], ["Al", 7.97, -9.95, 4.24], ["Al", 7.97, -11.94, 6.38], ["Al", 7.97, -11.96, 10.76], ["Al", -3.99, -9.96, 8.55], ["Al", 5.99, -15.91, 8.57], ["Al", -3.92, -10.0, 12.76], ["Al", -5.98, -9.96, 14.67], ["Al", -5.98, -9.95, 2.13], ["Al", -2.01, -7.93, 17.0], ["Al", 7.94, -13.89, 16.99], ["Al", -2.0, -7.95, 4.26], ["Al", 7.97, -13.92, 4.25], ["Al", -4.0, -7.95, 6.4], ["Al", -3.98, -7.95, 10.8], ["Al", 0.0, -9.99, 8.48], ["Al", -2.02, -7.97, 8.53], ["Al", 0.0, -9.95, 12.79], ["Al", -1.96, -7.96, 12.77], ["Al", -1.99, -9.93, 14.89], ["Al", -2.0, -9.94, 2.14], ["Al", 2.06, -7.99, 0.01], ["Al", -0.01, -5.96, 17.02], ["Al", 2.0, -7.95, 4.25], ["Al", 0.0, -5.95, 4.26], ["Al", -0.01, -7.99, 6.37], ["Al", 0.0, -7.97, 10.65], ["Al", 3.98, -9.94, 8.5], ["Al", 2.0, -7.95, 8.51], ["Al", 3.98, -9.95, 12.78], ["Al", 2.01, -7.95, 12.77], ["Al", 2.01, -9.94, 14.92], ["Al", 2.01, -9.94, 2.12], ["Al", 5.97, -8.12, 0.0], ["Al", 4.13, -5.99, 0.02], ["Al", 5.98, -7.93, 4.22], ["Al", 3.98, -5.97, 4.24], ["Al", 4.0, -7.91, 6.36], ["Al", 3.99, -7.92, 10.64], ["Al", 8.01, -9.96, 8.52], ["Al", 5.97, -7.91, 8.49], ["Al", 7.96, -9.95, 12.78], ["Al", 5.97, -7.95, 12.77], ["Al", 5.96, -9.95, 14.89], ["Al", 5.98, -9.93, 2.16], ["Al", 9.9, -8.01, 17.02], ["Al", 7.83, -5.99, 0.03], ["Al", 9.96, -7.97, 4.25], ["Al", 7.98, -5.98, 4.25], ["Al", 7.97, -7.92, 6.35], ["Al", 7.97, -7.96, 10.64], ["Al", 10.04, -8.0, 8.53], ["Al", -0.03, -2.01, 12.77], ["Al", 9.94, -7.97, 12.78], ["Al", 9.94, -9.96, 14.91], ["Al", 9.95, -9.95, 2.09], ["Al", 0.01, -5.99, 8.51], ["Al", -1.94, -3.94, 8.53], ["Al", 0.01, -5.96, 12.75], ["Al", -2.0, -3.97, 12.77], ["Al", -2.02, -5.96, 14.78], ["Al", -2.0, -5.96, 2.13], ["Al", 2.04, -3.99, 17.02], ["Al", 0.03, -1.99, 17.01], ["Al", 2.02, -3.97, 4.28], ["Al", 0.0, -1.99, 4.26], ["Al", 0.03, -3.95, 6.41], ["Al", 0.03, -3.95, 10.63], ["Al", 3.98, -5.87, 8.51], ["Al", 1.99, -3.94, 8.52], ["Al", 3.98, -5.96, 12.74], ["Al", 2.02, -3.98, 12.73], ["Al", 2.01, -5.97, 14.89], ["Al", 2.03, -5.97, 2.13], ["Al", -3.9, -13.98, 0.0], ["Al", 5.97, -4.0, 4.26], ["Al", -3.99, -13.94, 4.28], ["Al", 7.97, -5.95, 8.48], ["Al", 5.96, -3.98, 8.52], ["Al", 7.97, -5.97, 12.78], ["Al", 5.97, -3.98, 12.75], ["Al", 5.97, -5.97, 14.87], ["Al", -5.97, -11.94, 16.98], ["Al", 3.98, -17.92, 17.0], ["Al", -5.97, -11.94, 4.26], ["Al", 4.0, -17.92, 4.26], ["Al", 0.02, -0.03, 6.41], ["Al", -7.94, -11.95, 10.77], ["Al", -3.99, -13.97, 8.54], ["Al", -6.03, -11.99, 8.56], ["Al", -3.97, -13.95, 12.75], ["Al", 2.01, -1.97, 14.75], ["Al", 2.01, -1.99, 2.14], ["Zr", 0.01, -15.94, 2.06], ["Zr", 0.0, -15.93, 15.02], ["Zr", 1.98, -17.9, 10.52], ["Zr", 2.03, -17.94, 6.52], ["Zr", 3.99, -15.92, 1.98], ["Zr", 3.94, -15.91, 15.02], ["Zr", -3.98, -11.93, 1.98], ["Zr", -3.94, -11.96, 15.03], ["Zr", -1.98, -13.93, 10.53], ["Zr", -1.98, -14.02, 6.49], ["Zr", 0.0, -11.93, 2.01], ["Zr", 0.0, -11.94, 15.05], ["Zr", 1.97, -13.93, 10.53], ["Zr", 1.97, -13.91, 6.51], ["Zr", 4.0, -11.94, 2.02], ["Zr", 3.96, -11.92, 15.01], ["Zr", 5.98, -13.92, 10.58], ["Zr", 5.97, -13.93, 6.52], ["Zr", 7.97, -11.94, 2.01], ["Zr", 7.95, -11.94, 14.97], ["Zr", -5.97, -9.95, 10.56], ["Zr", -5.97, -9.96, 6.53], ["Zr", -4.0, -7.95, 1.98], ["Zr", -3.99, -7.94, 14.96], ["Zr", -1.96, -9.98, 10.52], ["Zr", -2.03, -9.94, 6.51], ["Zr", 0.0, -7.95, 2.0], ["Zr", 0.02, -7.96, 15.03], ["Zr", 1.99, -9.94, 10.52], ["Zr", 2.01, -9.93, 6.5], ["Zr", 3.99, -7.95, 2.02], ["Zr", 3.99, -7.96, 14.99], ["Zr", 5.98, -9.93, 10.5], ["Zr", 5.98, -9.94, 6.51], ["Zr", 7.97, -7.96, 2.02], ["Zr", 7.94, -7.97, 15.0], ["Zr", 9.95, -9.95, 10.55], ["Zr", 9.96, -9.95, 6.48], ["Zr", -1.97, -5.97, 10.52], ["Zr", -1.99, -5.96, 6.52], ["Zr", 0.01, -3.98, 1.99], ["Zr", 0.02, -3.98, 15.02], ["Zr", 1.98, -5.97, 10.51], ["Zr", 1.98, -5.98, 6.5], ["Zr", 3.98, -4.0, 2.02], ["Zr", 3.99, -4.0, 15.0], ["Zr", 5.99, -5.97, 10.52], ["Zr", 5.96, -5.9, 6.48], ["Zr", -7.96, -11.94, 1.98], ["Zr", 11.92, -7.97, 15.01], ["Zr", 2.01, -2.0, 10.56], ["Zr", 2.02, -1.97, 6.49]]}, "run_times": ["relaxations with the learned potential PET-MAD, and not DFT, 4 runs (196 to 208 atoms): 35 to 41 s each on 4 vCPUs (AMD EPYC).", "PBEsol relaxation, in VASP, 4 runs (196 to 208 atoms): 794 to 1,530 s each on 32 vCPUs (AMD EPYC).", "r²SCAN single point with optical matrix elements, in VASP, 6 runs (196 to 208 atoms): 1,323 to 3,515 s each on 32 vCPUs (AMD EPYC, Intel Xeon).", "PBEsol single point with optical matrix elements, in VASP, 6 runs (196 to 208 atoms): 833 to 2,725 s each on 32 vCPUs (AMD EPYC).", "LDA single point with optical matrix elements, in VASP, 6 runs (196 to 208 atoms): 940 to 1,803 s each on 32 vCPUs (AMD EPYC)."]}